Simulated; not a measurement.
{"formula": "Sr4BiSbO", "space_group": "Cmcm", "property": "refractive index and optical absorption", "method": {"name": "r²SCAN+rVV10 by independent particles, moved to HSE06's gap, without excitons, local fields, phonons or spin–orbit coupling", "program": "dft", "known_error": "In our tests on 54 crystals with direct gaps over 1.2 eV, it missed the refractive index measured below the gap by 3% on average, while Abbe numbers were about a quarter too high, and absorption near the edge was often only half the measured."}, "notes": ["If p, d or f levels of Bi and Sb form a band edge, spin–orbit coupling mixes them, which can shrink the spread between polarisations.", "The onsets share the error of HSE06's gap. In our tests on 56 compounds of Tl, Pb or Bi, HSE06 without spin–orbit coupling missed the measured gap by 0.5 eV on average, and was usually too wide.", "Coordinates of k are in the reciprocal axes of the conventional cell.", "The remaining notes are on the crystal's structure and ground state.", "Without spin–orbit coupling, the gap in r²SCAN+rVV10 of a compound of Pb, Bi or Po can be far wider than the real one, as it is in PbTe and Bi₂Te₃.", "With spin–orbit coupling a gap in r²SCAN+rVV10 is usually too narrow, so it needn't be nearer the real one than the gap without."], "caution": "Some of these results are doubtful; see the notes after them.", "values": {"refractive_index_at_long_wavelengths": 2.76, "electronic_permittivity": 7.64, "refractive_index_at_589_nm": 3.33, "refractive_index_at_589_nm_by_polarisation": {"along a": 3.39, "along b": 3.21, "along c": 3.39}, "birefringence_at_long_wavelengths": 0.088, "birefringence_at_589_nm": 0.181, "abbe_number": null, "onset_of_direct_absorption_at_1_per_μm_eV": 1.65, "onset_above_band_gap_eV": 0.19, "onset_of_direct_absorption_at_10_per_μm_eV": 2.29, "direct_absorption_at_589_nm_per_μm": 6.5, "efficiency_of_an_ideal_solar_cell_0.5_μm_thick_by_direct_absorption_percent": 25.3}, "structure": {"cell": {"a": 7.036, "b": 17.355, "c": 7.04}, "sites": [["Sr", "4c", 0, 0.079, 0.25], ["Sr", "4c", 0, 0.4147, 0.25], ["Sr", "8d", 0.25, 0.25, 0], ["Bi", "4c", 0, 0.6101, 0.25], ["Sb", "4c", 0, 0.887, 0.25], ["O", "4c", 0, 0.2545, 0.25]], "relaxed_in": "r²SCAN+rVV10", "starting_structure": "a calculated one from the Alexandria database"}, "ground_state": {"method": "r²SCAN+rVV10", "program": "dft", "energy_above_hull_meV_per_atom": 1, "magnetic_order": "none"}, "notes_on_the_results": {"notes": ["Every transition is moved up by 0.25 eV, which makes the least direct gap 1.64 eV, as in HSE06. The band gap in HSE06 is 1.46 eV, and without phonons nothing is absorbed between the two.", "The transition across r²SCAN+rVV10's least direct gap, at the zone-boundary point k = (0, 1, 0), is allowed: its Kane energy 2|p|²/m is 4.47 eV, as a mean over polarisations (6.7 along a, 0.00 along b and 6.7 along c). That is summed over the 2 transitions within about 0.03 eV of the lowest.", "Some polarisation reaches 1 per μm at 1.64 eV, and at 2.23 eV all of them do, a spread of 0.58 eV. By axis, it is first reached at 1.64 eV along a, 2.23 eV along b and 1.64 eV along c.", "Up to 9 eV, the mean ε₂, smoothed by 0.1 eV, has peaks of 13 at 3.4 eV and 9.7 at 4.5 eV.", "Light of 589 nm lies above the direct gap, so the index there is the real part of a complex one, which we haven't tested and which can change fast with the wavelength. The mean index rises by 0.3165 from 656 to 486 nm, for an Abbe number of 7.4, which doesn't count, since the crystal absorbs at or near those wavelengths.", "Sunlight (AM1.5G) offers 30.3 mA/cm² above the band gap of 1.46 eV, of which a film 500 nm thick on a mirror, with no reflection at its front, absorbs 23.7 by direct transitions. With only the radiative loss of a perfect absorber with that gap, a film's efficiency would be 25.3%.", "Spin–orbit coupling, which is left out, narrows the least direct gap by 0.40 eV, and may move the onsets by as much. The absorption at 589 nm could then be much stronger. A solar cell's efficiency could be far from this one."]}, "run_times": {"this_property": ["HSE06 single point (14 atoms, 36 k-points): 20 s on 16 vCPUs (AMD EPYC).", "r²SCAN+rVV10 single point with independent-particle optics (14 atoms, 36 k-points, 192 bands, k·p interpolation between the k-points): 89 s on 4 vCPUs (AMD EPYC).", "r²SCAN+rVV10 single point with independent-particle optics (14 atoms, 36 k-points, 1 k-point for the optics, 63 empty bands): 36 s on 4 vCPUs (AMD EPYC).", "Together these used 14 vCPU-minutes."]}}